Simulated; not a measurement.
{"property": "binding of a point defect to a dislocation", "host": "ZnS", "host_structure": "zinc-blende", "dislocation": "30° Shockley partial", "burgers_vector": "1/6⟨112⟩, 2.20 Å long", "line": "⟨110⟩", "glide_plane": "{111}", "core": "S core", "form": "glide set, unreconstructed", "defect": "Cu in place of Zn", "series": ["Substitutes for Zn, and its vacancy, at the 30° Shockley partial (S core) in ZnS, by defect", "Cu in place of Zn at the dislocations of ZnS, by dislocation"], "definition": "The defect's energy in the perfect crystal less that at its best place found at the core, each over the same cell without it, so that a positive value means attraction. The defect is defined by the atoms added and removed, and may take any shape. The main value has the Fermi level at the middle of each method's own gap, and on each side the charge that HSE06 makes stable there, among those found. The cores' own bands keep their filling.", "cell": "A periodic cell of 576 atoms, 15.2 Å long along the line, has two straight dislocations of opposite sign, joined by a ribbon of intrinsic stacking fault. Each lies 18 Å from the nearest other, and the cell was strained to cancel its mean stress, except along the line. The two cores are chemically unlike, and can carry opposite charges, which shifts each one's electrostatic potential. One dislocation takes the defect.", "method": "Plane-wave PAW DFT in our DFT code, at 0 K, with no vibrations or spin–orbit coupling. Every run has a cutoff of 330 eV (the middle of its fade, and below the program's default for many elements) and Gaussian smearing of 0.01 eV. r²SCAN relaxed the structures, at its own lattice. The values in HSE06 and a dielectric-dependent r²SCAN hybrid (18.4% exact exchange, which is 1/ε∞ in r²SCAN) are single points on those. Each supercell's energy follows our DFT code's search for lower electronic states, magnetic ones included. The reference is a perfect supercell of 576 atoms with the same length along the line. Forces are under 0.02 eV/Å, at the k-point (¼, ¼, ¼). Charged cells have Kumagai and Oba's correction, with r²SCAN's static permittivity (a mean of 8.5), and the two cells are aligned by the potential at the atoms farthest from the cores. A charge counts only where our own test finds its carriers bound to the defect, and not spread through the cell or along a core. A carrier that only a hybrid's own relaxation would trap is missed.", "search": "At the core the learned potential PET-MAD made 56 relaxations, from unlike sites and from random leaps. At each charge of the main search another learned potential relaxed 34 starts. DFT relaxed 36 structures: the lowest of those and some sites picked for their strain or bonding, and at other charges its own lowest and some with a bond opened. The perfect crystal was searched likewise, with 7 in DFT.", "known_errors": "This kind of calculation missed its small check against measurements. In Si, r²SCAN binds neutral O 44% and neutral B 90% more strongly than measured, and neutral Au 53% more weakly, though measurements average over sites. A weaker check of sites, mostly against images of nitride alloys, passed with 9 of 10: in eight cases in GaN, AlN and diamond (four from one experiment) r²SCAN puts the solute on the observed side of the core, as its size alone would, and in GaN it picks the dislocation that gathers more Al, but not the one that gathers more Mg. Binding energies in other hosts, and the charge levels, are unchecked. In 15 repeats, a cell with 1.8 times the atoms changed r²SCAN's binding by 0.025 eV (3%) on average, and by up to 0.08 eV (20%) for a charged dopant in GaAs. In 5, a longer line changed it by 0.016 eV (1%) on average. In 29 random cases, two searches from different seeds, one twice as wide and neither with exchanges of atoms, gave main values within 0.05 eV in 25. For a vacancy and an interstitial in SiC they differed by 0.6 and 0.7 eV (19 and 66%). In 6 cases the energy at some charge differed by over 0.1 eV, so the other charges and the levels are less sure. On 67 bindings in 14 semiconductors, r²SCAN in VASP differed by 0.024 eV (2%) on average, and at most by 0.18 eV (43%), for Cu in InP. That leaves out five in which VASP ended in another spin state, and those in which it gave no value. In 58 tests of r²SCAN, PBEsol and RPBE on small cells, these settings gave forces within 0.5% of those at 600 eV with the default cores.", "doubts": ["A charged defect's binding here includes the electrostatic potential of a charged line, which depends on the distance to the other core, and in a real crystal on its screening.", "Some of these results are doubtful; see the notes after them."], "charge": {"at_the_core": 1, "in_the_perfect_crystal": -1}, "binding_energy_eV": {"r²SCAN": -0.5, "HSE06": -0.01, "dielectric-dependent r²SCAN hybrid": -0.26}, "agreement": "At least one is within 0.03 eV of zero, so the sign is unsure. They span 0.49 eV, or 191% of their mean size.", "by_charge": {"+3": {"r²SCAN at the core": "4 S at 2.25–2.35 Å, 0.0 μB, but not stable while the clean core is neutral, so the core itself may hold these carriers", "r²SCAN in the perfect crystal": "leaves holes in a band"}, "+2": {"r²SCAN at the core": "4 S at 2.27–2.52 Å, 1.0 μB, but not stable while the clean core is neutral, so the core itself may hold these carriers", "r²SCAN in the perfect crystal": "not calculated"}, "+1": {"r²SCAN at the core": "3 S at 2.26–2.27 Å, 0.0 μB", "r²SCAN in the perfect crystal": "4 S at 2.28–2.30 Å, 2.0 μB", "binding_eV": {"r²SCAN": 1.52}}, "0": {"r²SCAN at the core": "4 S at 2.17–2.41 Å, 1.0 μB", "r²SCAN in the perfect crystal": "4 S at 2.30 Å, 1.0 μB", "binding_eV": {"r²SCAN": 0.42, "HSE06": 0.37}}, "−1": {"r²SCAN at the core": "4 S at 2.30–2.36 Å, 0.0 μB", "r²SCAN in the perfect crystal": "4 S at 2.30 Å, 0.0 μB", "binding_eV": {"r²SCAN": -0.3, "HSE06": -0.31}}}, "charge_levels": {"about": "Transitions between the charges that count, in eV above the perfect crystal's valence edge, so with no shallow, hydrogen-like ones. HSE06 has only the charges that r²SCAN makes stable in or near its gap, at the core or in the crystal. The core's are given only within the window in which the clean core stays neutral, as judged by the clean array's bands and by opening or forming a bond to trap two carriers, with like trials of one.", "r²SCAN": {"crystal's_gap": 2.71, "in_the_perfect_crystal": {"0/−1": 0.71}, "window": [0.99, 2.47], "at_the_core": {"+1/0": 1.08, "0/−1": 1.44}, "binding_eV_with_the_Fermi_level_at_the_window's_ends": [0.23, -0.3]}, "HSE06": {"crystal's_gap": 3.38, "in_the_perfect_crystal": {"0/−1": 1.05}, "window": [1.42, 3.14], "at_the_core": {"+1/−1": 1.84}, "binding_eV_with_the_Fermi_level_at_the_window's_ends": [0.53, -0.31]}}, "by_place": {"about": "r²SCAN's binding at each unlike place that it relaxed, with the charge −1 there and in the perfect crystal.", "columns": ["x from the core's middle (Å)", "y", "the clean site's volume (% over the crystal's)", "nearest atoms", "binding (eV)"], "rows": [[9.3, -8.6, 0.0, "4 S at 2.30 Å", 0.01, "between the dislocations"], [1.0, 3.7, 4.2, "4 S at 2.30–2.36 Å", -0.3], [-2.4, 3.8, 1.0, "4 S at 2.31–2.35 Å", -0.31], [2.5, 0.7, -0.4, "4 S at 2.27–2.33 Å", -0.45], [-2.8, -2.4, -0.1, "4 S at 2.29–2.31 Å", -0.49], [0.4, -2.4, -1.7, "4 S at 2.29–2.31 Å", -0.54], [-1.7, 0.7, 0.0, "4 S at 2.27–2.41 Å", -0.66]]}, "structures_in_r²SCAN": {"about": "Of the main states. Atoms are given in Å from the guest, with z along the line, and at the core y normal to {111}. The crystal's nearest neighbours are 2.33 Å apart. A Löwdin charge depends on its basis, and suits only a comparison of the two places.", "clean_core": {"period_ang": 3.81, "in_7.62_ang_of_line": {"rings_of_3_4_5_or_7_atoms": {}, "atoms_without_their_four_usual_neighbours": {"S bonded to 3 Zn": 2}}, "shortest_and_longest_bonds_ang": {"Zn–S": [2.24, 2.51]}, "least_and_greatest_bond_angle_deg": [86, 135]}, "at_the_core": {"ang_from_the_core's_middle": 2.8, "side": "away from the extra half-plane (stretched)", "clean_site's_Voronoi_volume_percent_over_the_crystal's": -0.4, "clean_site's_neighbours": {"S": 4}, "electron's_potential_energy_at_the_clean_site_over_the_far_atoms'_eV": 0.68, "nearest_atoms": "3 S at 2.26–2.27 Å", "ang_off_its_site": 0.38, "host_atoms_that_moved_over_0.3_bonds": 1, "Lowdin_charge_e": 0.65, "moment_added_to_the_cell_muB": 0.0, "charge_correction_eV": 0.09, "atoms": ["Cu 0.00 0.00 0.00", "S 0.92 -0.92 1.85", "S 0.79 -0.87 -1.93", "S -0.64 2.13 -0.44", "S -2.36 -1.01 1.35", "Zn 1.55 2.93 -0.36", "Zn 3.04 -0.10 1.80", "Zn 2.94 -0.11 -2.02", "Zn -1.77 2.89 1.40", "Zn -0.15 -0.11 3.70", "Zn 0.92 -3.15 -1.74", "Zn -0.31 -0.11 -3.84", "S 2.78 2.23 1.57", "Zn 1.02 -3.21 2.07", "Zn -2.30 -3.28 0.55", "S -0.58 2.18 3.36", "Zn -1.75 2.91 -2.38", "S 2.77 2.23 -2.23"]}, "in_the_perfect_crystal": {"nearest_atoms": "4 S at 2.30 Å", "ang_off_its_site": 0.0, "host_atoms_that_moved_over_0.3_bonds": 0, "Lowdin_charge_e": 0.68, "moment_added_to_the_cell_muB": 0.0, "charge_correction_eV": 0.09, "atoms": ["Cu 0.00 0.00 0.00", "S 0.00 2.30 0.00", "S 1.08 -0.77 -1.88", "S 1.08 -0.77 1.88", "S -2.17 -0.77 0.00", "Zn 2.15 3.09 0.00", "Zn -1.07 3.09 -1.86", "Zn -1.07 3.09 1.87", "Zn -3.27 -0.02 1.86", "Zn -3.27 -0.02 -1.86", "Zn -2.20 -3.06 0.00", "Zn 3.25 -0.02 -1.90", "Zn 3.25 -0.02 1.90", "Zn 0.03 -0.02 3.77", "Zn 0.03 -0.02 -3.77", "Zn 1.10 -3.06 1.90", "Zn 1.10 -3.06 -1.90"]}}, "notes_on_the_results": {"doubts": ["r²SCAN's value is between the two unlike charges that HSE06 makes stable. Between its own stable charges it's -0.22 eV."]}, "run_times": ["r²SCAN relaxation of the host alone in the dipole's cell, with a search for lower electronic states, in our DFT code (576 atoms): 43 s on one H100.", "a search of a defect's sites and shapes, with the learned potential PET-MAD, 2 runs (576 atoms): 239 to 264 s each on 16 vCPUs (AMD EPYC).", "r²SCAN relaxation of the defect in the dipole's cell, with a search for lower electronic states, in our DFT code, 36 runs (576 atoms): 51 to 479 s each on one H100.", "relaxations with a learned potential, and not DFT, 9 runs (576 atoms): 3 to 22 s each on one shared H100.", "r²SCAN relaxation of the host after the guest has left, in the dipole's cell, with a search for lower electronic states, in our DFT code, 8 runs (576 atoms): 42 to 69 s each on one H100.", "HSE06 single point of the defect in the dipole's cell, with a search for lower electronic states, in our DFT code, 5 runs (576 atoms): 111 to 162 s each on one H100.", "HSE06 single point of the host alone in the dipole's cell, with a search for lower electronic states, in our DFT code (576 atoms): 93 s on one H100.", "r²SCAN relaxation of carriers that the clean core traps, in the dipole's cell, with a search for lower electronic states, in our DFT code, 7 runs (576 atoms): 48 to 412 s each on one H100.", "HSE06 single point of carriers that the clean core traps, in the dipole's cell, with a search for lower electronic states, in our DFT code, 3 runs (576 atoms): 89 to 92 s each on one H100.", "dielectric-dependent r²SCAN hybrid single point of the defect in the dipole's cell, with a search for lower electronic states, in our DFT code (576 atoms): 149 s on one H100.", "dielectric-dependent r²SCAN hybrid single point of the host alone in the dipole's cell, with a search for lower electronic states, in our DFT code (576 atoms): 127 s on one H100.", "r²SCAN relaxation of the host alone in the perfect supercell, with a search for lower electronic states, in our DFT code (576 atoms): 36 s on one H100.", "r²SCAN relaxation of the defect in the perfect supercell, with a search for lower electronic states, in our DFT code, 7 runs (576 atoms): 51 to 269 s each on one H100.", "HSE06 single point of the defect in the perfect supercell, with a search for lower electronic states, in our DFT code, 3 runs (576 atoms): 106 to 427 s each on one H100.", "HSE06 single point of the host alone in the perfect supercell, with a search for lower electronic states, in our DFT code (576 atoms): 92 s on one H100.", "dielectric-dependent r²SCAN hybrid single point of the defect in the perfect supercell, with a search for lower electronic states, in our DFT code (576 atoms): 145 s on one H100.", "dielectric-dependent r²SCAN hybrid single point of the host alone in the perfect supercell, with a search for lower electronic states, in our DFT code (576 atoms): 130 s on one H100."]}